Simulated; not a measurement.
{"formula": "Hf(CN2)2", "space_group": "Pbcn", "property": "relaxed structure and formation energy", "method": {"name": "r²SCAN", "program": "dft", "known_error": "On compounds other than oxides and halides in our tests, it missed measured formation enthalpies by 0.06 eV per atom and volumes by 1.6% on average. Its competing phases and elements may have used any of our builds. Put on one zero, their energies agreed within 0.13 meV per atom in nine of ten, but about one magnetic run in fifty ended in another state."}, "notes": ["A learned potential took the relaxation's first steps, and DFT finished it. No distortion of lower symmetry was looked for, except any that an order of spins or orbitals brings, so the crystal may be unstable against one.", "The values with spin–orbit coupling rest on a further run, with no atom moved. All the others leave it out.", "The hull is built from a list of measured and predicted phases of these elements, in the same method. Most of those were relaxed by a learned potential and then loosely by DFT, which in a few left the potential's cell as it was.", "In our tests the cohesive energies of 22 transition metals missed by 0.4 eV per atom on average, and a compound carries its elements' errors in proportion.", "A label such as N1 counts that element's sites, in the structure's order.", "The formation energy is relative to hcp Hf, graphite and N₂ molecules.", "Our list of phases has no other structure of this formula, so none was compared.", "The gap in r²SCAN is typically 20 to 30% too narrow, by our tests."], "values": {"formation_energy_eV_per_atom": -0.627, "energy_above_hull_meV_per_atom": 25, "cohesive_energy_eV_per_atom": 6.45, "band_gap_eV": 3.11, "gap_is_direct": true, "least_direct_gap_eV": 3.11, "density_g_per_cm3": 3.8, "volume_Å3_per_atom": 16.15, "magnetic_order": "none", "formation_energy_with_spin_orbit_eV_per_atom": -0.625, "band_gap_with_spin_orbit_eV": 3.11, "least_direct_gap_with_spin_orbit_eV": 3.11, "dimensions_of_bonding": 3, "is_polar": false, "nearest_neighbours_Å": {"C–N": 1.19, "Hf–N": 2.09}, "neighbours": {"Hf": "6 N (2 at 2.09, 2 at 2.18 and 2 at 2.22 Å) [HfN₆ octahedron, angles 74 to 103°]", "C": "2 N at 1.19 and 1.24 Å (179° apart)", "N1": "1 C at 1.24 Å and 2 Hf at 2.18 and 2.22 Å", "N2": "1 C at 1.19 Å and 1 Hf at 2.09 Å (C–N–Hf 164°)"}, "shortest_distances_of_other_pairs_Å": {"Hf–Hf": 3.51}, "lowest_mixture_of_other_formulas": [{"formula": "Hf2(CN2)N2", "space_group": "P-3m1", "share_of_atoms": 0.5, "formation_energy_eV_per_atom": -1.293, "structure_is_from": "our own calculations"}, {"formula": "N2", "space_group": "Pa-3", "share_of_atoms": 0.286, "formation_energy_eV_per_atom": -0.016, "structure_is_from": "the Materials Project"}, {"formula": "C", "share_of_atoms": 0.214}], "energy_above_that_mixture_meV_per_atom": 25}, "structure": {"cell": {"a": 9.234, "b": 8.236, "c": 5.945}, "sites": [["Hf", "4c", 0, 0.1135, 0.25], ["C", "8d", 0.2353, 0.1449, 0.6118], ["N", "8d", 0.1208, 0.0744, 0.5607], ["N", "8d", 0.1546, 0.2872, 0.1579]], "relaxed_in": "r²SCAN", "before_relaxation": {"source": "a calculated one from the Open Quantum Materials Database", "space_group": "Pbcn", "cell": {"a": 9.561, "b": 7.721, "c": 5.777}, "sites": [["Hf", "4c", 0, 0.1268, 0.25], ["C", "8d", 0.2371, 0.1328, 0.609], ["N", "8d", 0.1193, 0.0734, 0.5604], ["N", "8d", 0.1491, 0.3104, 0.1546]]}}, "notes_on_the_results": {"notes": ["Through its 6 N, Hf shares edges with 2 Hf. That count leaves out C.", "No moments survive from a start with parallel spins.", "The band gap is direct, at Γ."]}, "run_times": {"relaxation_and_ground_state": ["The learned potential PET-MAD, first guess at the structure, which DFT may not use (28 atoms): 11 s on 4 vCPUs (Intel Xeon).", "r²SCAN single point, 2 runs (28 atoms): 14 s (16 k-points) and 16 s (24 k-points, spin-polarised) on 4 vCPUs (AMD EPYC).", "r²SCAN single point (28 atoms, 90 k-points): 9 s on 16 vCPUs (AMD EPYC).", "r²SCAN relaxation (28 atoms, 24 k-points, 7 steps): 13 s on 16 vCPUs (AMD EPYC).", "r²SCAN single point with band energies (28 atoms, 24 k-points, bands at 57 k-points): 14 s on 16 vCPUs (AMD EPYC).", "r²SCAN single point with band energies (28 atoms, 24 k-points, bands at 4 k-points): 9 s on 4 vCPUs (AMD EPYC).", "r²SCAN+SOC single point with band energies (28 atoms, 16 k-points, bands at 12 k-points): 20 s on 16 vCPUs (AMD EPYC).", "Together these used 18 vCPU-minutes."]}}